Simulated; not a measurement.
{"formula": "KGdP2O7", "space_group": "C2", "property": "band gap", "method": {"name": "HSE06, without phonons or spin–orbit coupling", "program": "dft", "known_error": "In our tests on 19 crystals other than halides to which it gave over 6 eV, HSE06 missed the measured gap, mostly an edge of absorption, by 0.65 eV on average, and was usually too narrow."}, "notes": ["The least direct gap is taken within one spin.", "HSE06's band edges were sought on its k-mesh, at points where the ground state's bands lie at or near their edges, and where its own levels pointed to a narrower gap. So a place that symmetry doesn't fix is usually taken from those bands, and is only rough.", "HSE06 with spin–orbit coupling isn't set up here for magnets.", "Coordinates of k are in the reciprocal axes of the conventional cell.", "The remaining notes are on the crystal's structure and ground state.", "r²SCAN can choose the wrong magnetic order, or give one to a crystal that really has none."], "caution": "The crystal's structure or ground state is in some doubt; see the notes after the results.", "values": {"band_gap_eV": 7.23, "gap_type": "indirect", "valence_top_at": "near k = (0.17, 0, 0.38)", "conduction_bottom_at": "Γ", "least_direct_gap_eV": 7.38, "least_direct_gap_at": "Γ", "band_gap_with_spin_orbit_eV": null}, "structure": {"cell": {"a": 7.161, "b": 9.16, "c": 4.803, "beta": 99.1}, "sites": [["K", "2a", 0, 0, 0], ["Gd", "2a", 0, 0.6059, 0], ["P", "4c", 0.1981, 0.2814, 0.43], ["O", "2b", 0, 0.2145, 0.5], ["O", "4c", 0.1567, 0.4285, 0.2867], ["O", "4c", 0.1685, 0.7867, 0.2924], ["O", "4c", 0.2368, 0.6681, 0.7654]], "relaxed_in": "r²SCAN", "starting_structure": "a calculated one from the Alexandria database"}, "ground_state": {"method": "r²SCAN", "program": "dft", "energy_above_hull_meV_per_atom": 47, "band_gap_eV": 4.8, "magnetic_order": "ferromagnetic", "kind_of_order_is_decided_in_this_method": false}, "notes_on_the_results": {"notes": ["Both edges belong to the majority spin.", "The remaining notes are on the crystal's structure and ground state.", "The magnetic order is undecided, since the lowest states are too close to rank with confidence."]}, "run_times": {"this_property": ["HSE06 single point with band energies (11 atoms, 36 k-points, bands at 8 k-points, spin-polarised): 38 s on 16 vCPUs (Intel Xeon)."]}}